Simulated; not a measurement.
{"formula": "CuCrTiS4", "space_group": "Ima2", "property": "electronic permittivity and Born charges", "method": {"name": "HSE06 perturbation theory, with the ions held, on the structure from r²SCAN, in its magnetic order", "program": "dft", "known_error": "In our tests of HSE06 on 15 magnetic insulators, beside four in which it gave no value or didn't finish, the electronic permittivity was typically 6% from the measured one, and no crystal's mean error was much over 10%, except in two compounds of Eu, whose values were 20 and 51% too high."}, "notes": ["HSE06, or a U, can also open a gap in a crystal that is really a metal, and an insulator's response then doesn't apply to it.", "The structure's stability wasn't tested in HSE06.", "The remaining notes are on the crystal's structure and ground state.", "r²SCAN can give a metal moments that are too large, or that the real one lacks, and can choose the wrong order."], "caution": "Some of these results are doubtful; see the notes after them.", "structure": {"cell": {"a": 7.097, "b": 9.894, "c": 6.975}, "sites": [["Cu", "4b", 0.25, 0.1247, 0], ["Cr", "4a", 0, 0, 0.4995], ["Ti", "4b", 0.25, 0.7493, 0.2471], ["S", "4b", 0.25, 0.5047, 0.2339], ["S", "4b", 0.25, 0.5052, 0.7655], ["S", "8c", 0.0103, 0.7444, 0.9993]], "relaxed_in": "r²SCAN", "starting_structure": "a calculated one from the Alexandria database"}, "values": {"electronic_permittivity": null, "refractive_index": null, "principal_refractive_indices": null, "birefringence": null, "reflectance_below_the_gap": null, "electronic_polarisability_Å3_per_formula_unit": null, "electronic_permittivity_tensor": null, "born_charges_e": null}, "ground_state": {"method": "r²SCAN", "program": "dft", "energy_above_hull_meV_per_atom": 0, "magnetic_order": "antiferromagnetic"}, "notes_on_the_results": {"notes": ["The numbers that follow are only as calculated, and are too unsure to count as results. The response to a field didn't converge with the k-points of our usual mesh, and a run on a finer one gave no result. In HSE06 the least direct gap is under our limit of 0.3 eV, below which the response to a field may not be converged.", "Electronic permittivity ε∞, with the ions held: 11.19 along a, 11.27 along b and 12.42 along c, with a mean of 11.63. Well below the gap and above the vibrations, the mean gives a refractive index of 3.410, and the birefringence is 0.180.", "Born charges in e, as means over directions: Cu +0.75, Cr +2.09 (principal values +0.76, +1.63 and +3.88), Ti +6.62 (principal values +4.73, +5.42 and +9.71), S1 −2.00 (principal values −2.94, −1.87 and −1.20), S2 −2.01 (principal values −2.97, −1.89 and −1.18), S3 −2.72 (principal values −4.12, −2.55 and −1.49).", "The crystal has no gap in r²SCAN, and a separate run found one of 0.29 eV in HSE06.", "Where the gap without exact exchange is narrow or closed, as it is here, HSE06's electronic permittivity can be far off.", "The remaining notes are on the crystal's structure and ground state.", "The crystal's structure is within 0.1 Å of space group Imma.", "The ground state's bands, in r²SCAN, touch or overlap only slightly, and that functional can close a real gap."]}, "run_times": {"this_property": ["HSE06 single point (28 atoms, 24 k-points, spin-polarised): 2.3 min on 16 vCPUs (Intel Xeon).", "HSE06 DFPT permittivity and Born charges with their ground state (28 atoms, 24 k-points, spin-polarised): 2.7 h on 32 vCPUs (Intel Xeon).", "PBEsol+U single point, 6 runs (28 atoms, 24 k-points, spin-polarised): 27 to 59 s each on 4 vCPUs (Intel Xeon), summing to 5.0 min.", "PBEsol+U single point (28 atoms, 200 k-points, spin-polarised): 86 s on 16 vCPUs (Intel Xeon).", "PBEsol+U search for the lowest filling of the orbitals (28 atoms, 8 k-points, spin-polarised, light settings): 23 s on 4 vCPUs (Intel Xeon).", "PBEsol+U single point with band energies, 3 runs (28 atoms, 200 k-points, spin-polarised): from 35 s (bands at 21 k-points) to 99 s (bands at 27 k-points) on 16 vCPUs, summing to 3.6 min.", "HSE06 DFPT permittivity and Born charges with their ground state, unfinished (28 atoms, 64 k-points, spin-polarised): 10 h on 32 vCPUs (Intel Xeon).", "Together these used 408 vCPU-hours."]}}